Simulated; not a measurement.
{"formula": "Cs2KCmCl6", "space_group": "Fm-3m", "property": "relaxed structure and formation energy", "method": {"name": "r²SCAN+rVV10", "program": "dft", "known_error": "On compounds of Pa to Cm in our tests, with or without rVV10, it missed over 50 measured formation enthalpies by 0.07 to 0.08 eV per atom and 147 volumes by 2.2% on average."}, "notes": ["DFT took every step of the relaxation. No distortion of lower symmetry was looked for, except any that an order of spins or orbitals brings, so the crystal may be unstable against one.", "The values with spin–orbit coupling rest on a further run, with no atom moved and the spins started along c. All the others leave it out. With Pa to Cm we haven't tested the coupling's effect on the formation energy against measurement, and it can differ much between functionals and between programs.", "The hull is built from a list of measured and predicted phases of these elements, in the same method. Most of those were relaxed by a learned potential and then loosely by DFT, which in a few left the potential's cell as it was.", "In our tests the cohesive energies of Th to Cm missed by up to 1 eV per atom.", "The density takes Cm's mass number as 247.", "Our list of phases has no other structure of this formula, so none was compared.", "Nearly all the compounds of Cm from which the hull is built are copies of like elements' compounds, so a missing competing phase is likelier than usual.", "Curium has no stable isotope, so this crystal is radioactive.", "The gap of a halide in r²SCAN+rVV10 is typically 25 to 35% too narrow, by our tests.", "With spin–orbit coupling a gap in r²SCAN+rVV10 is usually too narrow, so it needn't be nearer the real one than the gap without.", "r²SCAN+rVV10 can choose the wrong magnetic order, or give one to a crystal that really has none."], "caution": "Some of these results are doubtful; see the notes after them.", "structure": {"cell": {"a": 11.2}, "sites": [["Cs", "8c", 0.25, 0.25, 0.25], ["K", "4a", 0, 0, 0], ["Cm", "4b", 0.5, 0.5, 0.5], ["Cl", "24e", 0.2609, 0, 0]], "relaxed_in": "r²SCAN+rVV10", "before_relaxation": {"source": "a guess, made by putting other elements into another crystal's structure, with its cell estimated from like compounds, by learned potentials and a fit to DFT's volumes", "space_group": "Fm-3m", "cell": {"a": 11.305}, "sites": [["Cs", "8c", 0.25, 0.25, 0.25], ["K", "4a", 0, 0, 0], ["Cm", "4b", 0.5, 0.5, 0.5], ["Cl", "24e", 0.2645, 0, 0]]}}, "values": {"formation_energy_eV_per_atom": -2.469, "energy_above_hull_meV_per_atom": 25, "cohesive_energy_eV_per_atom": 3.92, "band_gap_eV": 4.17, "gap_is_direct": false, "least_direct_gap_eV": 4.83, "density_g_per_cm3": 3.61, "volume_Å3_per_atom": 35.13, "magnetic_order": "ferromagnetic", "kind_of_order_is_decided_in_this_method": false, "net_moment_μB_per_formula_unit": 7.0, "formation_energy_with_spin_orbit_eV_per_atom": -2.461, "band_gap_with_spin_orbit_eV": 3.64, "dimensions_of_bonding": 3, "is_polar": false, "nearest_neighbours_Å": {"Cm–Cl": 2.68, "K–Cl": 2.92, "Cs–Cl": 3.96}, "neighbours": {"Cs": "12 Cl at 3.96 Å [CsCl₁₂ cuboctahedron]", "K": "6 Cl at 2.92 Å [KCl₆ octahedron]", "Cm": "6 Cl at 2.68 Å [CmCl₆ octahedron]", "Cl": "1 Cm at 2.68 Å, 1 K at 2.92 Å and 4 Cs at 3.96 Å"}, "lowest_mixture_of_other_formulas": [{"formula": "Cs3CmCl6", "space_group": "C2/c", "share_of_atoms": 0.5, "formation_energy_eV_per_atom": -2.504, "structure_is_by_analogy": true}, {"formula": "K2CmCl5", "space_group": "Pnma", "share_of_atoms": 0.4, "formation_energy_eV_per_atom": -2.519, "structure_is_by_analogy": true}, {"formula": "CsCl", "space_group": "Pm-3m", "share_of_atoms": 0.1, "formation_energy_eV_per_atom": -2.341, "structure_is_from": "the Materials Project"}], "energy_above_that_mixture_meV_per_atom": 25}, "notes_on_the_results": {"notes": ["The formation energy is relative to bcc Cs, bcc K, antiferromagnetic distorted double hcp Cm and Cl₂ molecules.", "The relaxed crystal is itself among the listed phases, one built by analogy with a form of Cs₂KSmCl₆.", "The magnetic order is undecided, since the lowest states are too close to rank with confidence. The spins lie 7.9 Å or more apart and hardly couple, so they would be paramagnetic at all but the lowest temperatures.", "The gap depends on the order: in r²SCAN+rVV10 and on the same k-points, another state, with opposed spins and no net moment, has a gap that is 0.06 eV wider.", "The band gap runs from the top of the valence bands at Γ in the majority spin to the bottom of the conduction bands at Γ in the other. The least direct gap within one spin lies at Γ."]}, "run_times": {"relaxation_and_ground_state": ["r²SCAN+rVV10 single point, 5 runs (spin-polarised): from 25 s (10 atoms, 3×3×3 k-mesh) to 53 s (20 atoms, 16 k-points, light settings) on 4 vCPUs, summing to 2.6 min.", "r²SCAN+rVV10 relaxation (10 atoms, 3×3×3 k-mesh, spin-polarised, 6 steps): 80 s on 4 vCPUs (AMD EPYC).", "r²SCAN+rVV10 relaxation, 3 runs (spin-polarised, 2 steps): from 24 s (10 atoms, 128 k-points) to 56 s (20 atoms, 64 k-points) on 16 vCPUs (Intel Xeon), summing to 1.8 min.", "r²SCAN+rVV10 single point with band energies (10 atoms, 128 k-points, bands at 20 k-points, spin-polarised): 23 s on 16 vCPUs (Intel Xeon).", "r²SCAN+rVV10 single point with band energies, 2 runs (10 atoms, spin-polarised): 29 s (16 k-points, bands at 6 k-points) and 31 s (128 k-points, bands at 2 k-points) on 4 vCPUs (AMD EPYC).", "r²SCAN+rVV10+SOC single point with band energies, 2 runs (10 atoms, 16 k-points): 92 s (bands at 6 k-points) and 3.4 min (with a search for the band edges over many further k-points) on 16 vCPUs (Intel Xeon).", "Together these used 2.2 vCPU-hours."]}}